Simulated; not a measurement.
{"series": "cyclo[C(CC)CCHCHCH]*, on the clean faces of conductors", "what_changes": "the face", "about": "These values are gathered from the members' own records, and the series may have further members that aren't given here. A pair of members is compared in the methods that have both. The methods disagree on it if two put it in opposite orders, each by more than any stated margin, and it's otherwise too close to tell if one is within that margin. Signs are counted likewise. A percentage is null where the mean size is within the margin. Agreement between methods doesn't show that they're right.", "quantities": [{"quantity": "the energy of 7 CH4(g) → cyclo[C(CC)CCHCHCH]* + 12.5 H2(g), in eV", "methods_and_checks": ["Plane-wave PAW DFT. rev-vdW-DF2 made the structures and vibrations, from starts that learned potentials proposed, and r²SCAN+rVV10, optB88-vdW and RPBE are single points on those structures. optB88-vdW is close kin to rev-vdW-DF2, so their agreement shows little, and RPBE has no dispersion, so it binds large fragments too weakly. A star marks what is adsorbed. Each fragment is alone in its cell on a clean face, where a film that grows is crowded and rough. Energies are electronic, with no zero-point energy unless they say so. Against 9 binding energies of H, O and small molecules on Ru, Rh and Ir, derived from measurements, the mean absolute error was 0.33 eV (29% of the mean size) in rev-vdW-DF2, 0.49 (43%) in r²SCAN+rVV10, 0.33 (29%) in optB88-vdW and 0.29 (25%) in RPBE. In rev-vdW-DF2, all of them were too strong. RPBE's error is mostly that of NH₃ and two alkanes, which it binds too weakly or not at all. In rev-vdW-DF2, 7 differences between them of over 0.2 eV (0.61 on average) were 25% off, and 100% had the right sign. So rev-vdW-DF2 missed our pass mark (0.2 eV and 25%, with differences under 50% off and 85% right in sign). Trends between faces are barely tested. No measured case had a halogen, a precursor or a large ligand, or was on Mo or a compound."], "members": [{"member": "CoAl(110)", "rev-vdW-DF2": 8.62, "r²SCAN+rVV10": 9.54, "optB88-vdW": 8.7, "RPBE": 10.74}, {"member": "IrAl(110)", "rev-vdW-DF2": 9.21, "r²SCAN+rVV10": 10.16, "optB88-vdW": 9.33, "RPBE": 11.31}, {"member": "NiAl(110)", "rev-vdW-DF2": 9.61, "r²SCAN+rVV10": 10.58, "optB88-vdW": 9.55, "RPBE": 11.63}, {"member": "RuAl(110)", "rev-vdW-DF2": 7.97, "r²SCAN+rVV10": 8.76, "optB88-vdW": 8.18, "RPBE": 10.19}], "agreement": {"margin": 0.05, "all methods but RPBE": {"on_each_member's_sign": {"agree": 4, "disagree": 0}, "on_each_pair's_order": {"agree": 6, "disagree": 0}}, "all methods": {"on_each_member's_sign": {"agree": 4, "disagree": 0}, "on_each_pair's_order": {"agree": 6, "disagree": 0}}, "r²SCAN+rVV10 against rev-vdW-DF2": {"on_each_member's_sign": {"agree": 4, "disagree": 0}, "on_each_pair's_order": {"agree": 6, "disagree": 0}, "mean_difference": 0.907, "mean_absolute_difference_as_percent_of_the_mean_size": 10.3, "mean_absolute_difference_in_changes_between_members_as_percent_of_their_mean_size": 10.3}, "optB88-vdW against rev-vdW-DF2": {"on_each_member's_sign": {"agree": 4, "disagree": 0}, "on_each_pair's_order": {"agree": 6, "disagree": 0}, "mean_difference": 0.0875, "mean_absolute_difference_as_percent_of_the_mean_size": 1.3, "mean_absolute_difference_in_changes_between_members_as_percent_of_their_mean_size": 15.4}, "RPBE against rev-vdW-DF2": {"on_each_member's_sign": {"agree": 4, "disagree": 0}, "on_each_pair's_order": {"agree": 6, "disagree": 0}, "mean_difference": 2.12, "mean_absolute_difference_as_percent_of_the_mean_size": 23.9, "mean_absolute_difference_in_changes_between_members_as_percent_of_their_mean_size": 11.3}}}]}